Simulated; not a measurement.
{"formula": "AuIn2", "space_group": "Fm-3m", "property": "relaxed structure and ground state", "method": {"name": "PBE0", "program": "dft", "in_general": "The crystal is relaxed with density functional theory in a plane-wave PAW code, using PBE0, a hybrid functional with a quarter of exact exchange, with spin. DFT starts from a learned potential's guess (PET-MAD or PET-OMat) where that lies near the starting structure, and from the starting structure too where the guess goes far. A few collinear magnetic orders are tried wherever a moment survives, and the relaxation keeps the starting symmetry unless such an order lowers it. All this is at 0 K, for perfectly ordered crystals, without zero-point energy, spin–orbit coupling, a Hubbard U or long-range dispersion forces. Here r²SCAN relaxes each crystal first and searches its magnetic orders. PBE0 then relaxes it again on a coarser k-mesh, and its energy is corrected to the usual mesh by the change that r²SCAN shows between the two. In HSE06, where we tested it, that leaves an error of about 2 meV per atom in an insulator, and up to 20 in a metal. Where both functionals give a crystal no moments and a gap of over 0.15 eV, and r²SCAN shows that the coarser mesh displaces its structure, that is corrected in the same way."}, "notes": ["PBE0 began from r²SCAN's result, and ran on a coarser k-mesh. Its energy is corrected to the usual mesh by the change that r²SCAN shows between the two, which in a metal leaves it uncertain by 5 to 20 meV per atom."], "values": {"volume_Å3_per_atom": 23.65, "density_g_per_cm3": 9.99, "formation_energy_eV_per_atom": -0.274, "band_gap_eV": 0.0, "magnetic_order": "none"}, "structure": {"cell": {"a": 6.571}, "sites": [["Au", "4a", 0, 0, 0], ["In", "8c", 0.25, 0.25, 0.25]], "relaxed_in": "PBE0", "starting_structure": "a measured one from the Crystallography Open Database", "before_relaxation": {"space_group": "Fm-3m", "cell": {"a": 6.502}, "sites": [["Au", "4a", 0, 0, 0], ["In", "8c", 0.25, 0.25, 0.25]]}}, "measured": ["Measured at an unlisted temperature: a = 6.502 Å (Wyckoff, Crystal Structures, volume 1, 1963; COD 9009001). The relaxed volume is 3.2% larger."], "notes_on_the_results": {"notes": ["Relaxed AuIn₂: space group Fm-3m, 3 atoms in the primitive cell, 23.65 Å³ per atom, 9.99 g/cm³", "Neighbours: Au has 8 In at 2.85 Å [cube]. In has 4 Au at 2.85 Å and 6 In at 3.29 Å.", "Formation energy: −0.274 eV per atom, from fcc Au (space group Fm-3m) and tetragonal In (space group I4/mmm).", "Magnetism: no moments. No lower state with moments came from a search in r²SCAN.", "r²SCAN had relaxed the crystal to 23.65 Å³ per atom.", "Band gap (PBE0): none, so it is a metal."]}, "run_times": {"this_calculation": ["r²SCAN single point, 6 runs (3 atoms): from 2 s (432 k-points, light settings) to 5 s (14×14×14 k-mesh) on 4 vCPUs, summing to 19 s.", "r²SCAN relaxation, 2 runs (3 atoms): 8 s (8×8×8 k-mesh, 2 steps) and 11 s (14×14×14 k-mesh, 4 steps) on 4 vCPUs (AMD EPYC).", "PBE0 relaxation (3 atoms, 7×7×7 k-mesh, 2 steps): 36 s on 16 vCPUs (AMD EPYC).", "Together these used 12 vCPU-minutes."]}}